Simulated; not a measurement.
{"formula": "Ca3Si2O7", "space_group": "Ima2", "property": "lattice thermal conductivity", "of": {"temperature_K": 600}, "method": {"name": "the phonons' Boltzmann equation with three-phonon, four-phonon and isotope scattering, and wave-like tunnelling between branches, on forces from r²SCAN", "program": "The DFT code, phono3py 4.13 and FourPhonon 1.3, with our own scripts for the force constants", "known_error": "In our test of r²SCAN near 300 K on 7 crystals with such strongly damped phonons, it was typically a factor of 1.4 from the measured value, and mostly too low."}, "notes": ["The conductivity is a mean over directions, for the perfect lattice as it is at 0 K, whether or not that survives to this temperature.", "The force constants were fitted to the forces in 70 randomly displaced supercells, with Born charges found by perturbation theory with r²SCAN.", "The strongest bonds set the cubic forces' share, which says little of a loosely held atom.", "The carriers' medians are weighted by the heat that each mode carries, and that of the free path needn't be the product of the other two. These medians follow whichever modes still carry the heat, so more scattering can raise them.", "Branches are counted from the lowest at each wavevector.", "The phonons' mesh has 90 wavevectors, and a listed mode's share of the heat is that of all its equivalent wavevectors together. The modes nearest Γ also stand for the longer waves that the mesh misses, so their shares, and those of the lowest frequencies, depend on the mesh.", "Tunnelling between branches is in the conductivity, and is left out of the shares of the heat and of the medians.", "The grains' walls are taken to scatter every phonon. The values by axis within one grain have the bulk crystal's tunnelling.", "An element's sites are numbered in the order in which the structure lists them.", "Wavevectors q are in the reciprocal axes of the conventional cell. After ≡ comes the shortest equivalent one.", "The remaining notes are on the crystal's structure and ground state.", "The gap in r²SCAN is typically 20 to 30% too narrow, by our tests."], "caution": "Some of these results are doubtful; see the notes after them.", "structure": {"cell": {"a": 21.97, "b": 5.084, "c": 11.436}, "sites": [["Ca", "4a", 0, 0, 0], ["Ca", "4b", 0.25, 0.0011, 0.2984], ["Ca", "8c", 0.1043, 0.5031, 0.23], ["Ca", "8c", 0.1682, 0.5032, 0.5231], ["Si", "4a", 0, 0, 0.2527], ["Si", "4b", 0.25, 0.5728, 0.1092], ["Si", "8c", 0.1004, 0.0588, 0.4204], ["O", "4b", 0.25, 0.2473, 0.6095], ["O", "4b", 0.25, 0.7078, 0.9779], ["O", "8c", 0.041, 0.1878, 0.3429], ["O", "8c", 0.0419, 0.6788, 0.6716], ["O", "8c", 0.0917, 0.1931, 0.5476], ["O", "8c", 0.0962, 0.7426, 0.4156], ["O", "8c", 0.1589, 0.1983, 0.3584], ["O", "8c", 0.1912, 0.7032, 0.176]], "relaxed_in": "r²SCAN", "starting_structure": "a measured one from the Crystallography Open Database"}, "values": {"conductivity_W_per_m_K": 1.6, "conductivity_by_axis_W_per_m_K": {"a": 1.5, "b": 1.6, "c": 1.6}, "isotopically_pure_conductivity_W_per_m_K": 1.6, "conductivity_in_100_nm_grains_W_per_m_K": 1.5, "conductivity_by_axis_within_one_100_nm_grain_W_per_m_K": {"a": 1.4, "b": 1.5, "c": 1.5}, "frequency_below_which_heat_is_carried_in_100_nm_grains_cm-1": {"50%": 67, "90%": 208}, "percent_of_heat_by_the_lowest_three_branches_in_100_nm_grains": 64, "lattice_thermal_diffusivity_mm2_per_s": 0.57, "isochoric_heat_capacity_MJ_per_m3_K": 2.78, "heat_carriers": {"median_free_path_nm": 9.7, "median_speed_km_per_s": 3.5, "median_lifetime_ps": 2.7, "percent_of_heat_capacity_that_carries_half_the_heat": 0.45}, "frequency_below_which_heat_is_carried_cm-1": {"50%": 64, "90%": 190}, "percent_of_heat_by_frequency_cm-1": {"0 to 50": 27, "50 to 100": 51, "100 to 150": 9, "150 to 200": 3, "200 to 250": 3, "250 to 300": 1, "300 to 350": 1, "over 350": 5}, "percent_of_heat_by_branch": {"1": 30, "2": 24, "3": 14, "4": 3, "5": 5, "6": 2, "7 to 144": 22}, "modes_that_carry_the_most_heat": [{"branch": 3, "at": "q = (0, 0, 1/3)", "equivalent_wavevectors": 2, "frequency_cm-1": 68, "speed_km_per_s": 6.4, "lifetime_ps": 4.1, "percent_of_heat": 5.8}, {"branch": 1, "at": "q = (1/3, 0, 0)", "equivalent_wavevectors": 2, "frequency_cm-1": 19, "speed_km_per_s": 3.9, "lifetime_ps": 26, "percent_of_heat": 4.9}, {"branch": 1, "at": "q = (1/3, 0, 1/3)", "equivalent_wavevectors": 4, "frequency_cm-1": 41, "speed_km_per_s": 3.6, "lifetime_ps": 6.0, "percent_of_heat": 4.5}, {"branch": 3, "at": "q = (1/3, 0, 0)", "equivalent_wavevectors": 2, "frequency_cm-1": 34, "speed_km_per_s": 6.4, "lifetime_ps": 8.0, "percent_of_heat": 4.0}, {"branch": 2, "at": "q = (1/3, 0, 1/3)", "equivalent_wavevectors": 4, "frequency_cm-1": 46, "speed_km_per_s": 4.0, "lifetime_ps": 3.8, "percent_of_heat": 3.5}, {"branch": 1, "at": "q = (1/3, 1/5, 1/3)", "equivalent_wavevectors": 8, "frequency_cm-1": 63, "speed_km_per_s": 3.1, "lifetime_ps": 3.2, "percent_of_heat": 3.4}, {"branch": 1, "at": "q = (0, 1/5, 1/3)", "equivalent_wavevectors": 4, "frequency_cm-1": 63, "speed_km_per_s": 3.5, "lifetime_ps": 4.2, "percent_of_heat": 3.2}, {"branch": 2, "at": "q = (1/3, 1/5, 0)", "equivalent_wavevectors": 4, "frequency_cm-1": 58, "speed_km_per_s": 3.9, "lifetime_ps": 2.8, "percent_of_heat": 3.2}], "heat_capacity_weighted_anharmonic_linewidth_percent_of_frequency": 4.4, "cubic_forces_at_classical_thermal_displacements_percent_of_harmonic": 20, "four_phonon_percent_of_heat_carrying_phonons_scattering": 13, "tunnelling_percent_of_conductivity": 48}, "ground_state": {"method": "r²SCAN", "program": "dft", "energy_above_hull_meV_per_atom": 1, "magnetic_order": "none"}, "notes_on_the_results": {"notes": ["The conductivity would be 9% higher without four-phonon scattering, and unchanged in the relaxation-time approximation.", "Our own correction for the longest sound waves, which phono3py's mesh samples poorly, gives 7% of the conductivity.", "Tunnelling isn't calculated again for the mean values without four-phonon scattering, with one isotope of each element and in grains, but is held at 0.76 W/(m K).", "By the fitted force constants, the lowest optical mode at Γ is 86 cm⁻¹, with 54% of its kinetic energy on Ca (37% on Ca4 and 16% on Ca3), 36% on O (14% on O4) and 10% on Si; and the lowest mode of the waves that double the cell, at the zone-boundary point q = (0, 0, 1) ≡ (1, 0, 0), is 55 cm⁻¹, moving the atoms mostly along c, with 49% of its kinetic energy on Ca (25% on Ca4 and 12% on Ca2), 35% on O and 15% on Si.", "At 600 K its phonons are strongly damped. Heat then also shifts their frequencies, which is left out, and can change the value by a third or more.", "A separate calculation of its harmonic spectrum, by frozen waves, found no imaginary mode at its own wavevectors."]}, "run_times": {"this_property": ["Drawing of randomly displaced supercells: 8 s on 4 vCPUs (Intel Xeon).", "r²SCAN single point, 74 runs: from 11 s (144 atoms, 1 k-point) to 78 s (240 atoms, 3 k-points) on 16 vCPUs (AMD EPYC), summing to 36 min.", "r²SCAN DFPT permittivity and Born charges with their ground state (48 atoms, 24 k-points, further k-points of its own for the field's response): 58 s on 16 vCPUs (AMD EPYC).", "phono3py and FourPhonon, phonon Boltzmann transport with three-phonon scattering and randomly sampled four-phonon processes, after a fit of force constants to given forces (48 atoms, 90 three-phonon q-points): 30 min on 16 vCPUs (AMD EPYC).", "Together these used 18 vCPU-hours."]}}